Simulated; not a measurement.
{"formula": "Bi2ZnZrO6", "space_group": "R3", "property": "point defect", "of": {"defect": "Li on Zn's site"}, "method": {"name": "r²SCAN supercell at one k-point, searched from several starting structures in PBEsol, corrected for its size, and set against HSE06's band edges", "program": "VASP 6.6.1, with our DFT code for the band edges and the permittivity, and pydefect 0.10.1 for the correction", "known_error": "Twenty-four acceptors' levels were 0.26 eV from measured ones on average, and mostly too deep; formation energies were 0.5 eV off for Schottky and Frenkel pairs, nearly all in halides, and a like calculation of neutral oxygen vacancies was 0.8 eV off."}, "notes": ["Charges from +1 to −1 were calculated, in a supercell of 60 atoms whose images lie 10.0 Å apart. There, at one mean-value k-point, away from Γ, VASP relaxed nine defect structures with PBEsol, and then, with r²SCAN, the best at each charge that the defect held. A relaxation stops, often at its first step in the second functional, once it is predicted to gain under 4 meV more in the first or 8 meV in the second, and that gain is counted. One that runs out of steps may have up to 50 meV left. The size correction (after Kumagai and Oba) uses a static permittivity of 26 to 39 by axis.", "This Li has no valence electron left to give once the defect's charge is −1, so at +1 the further holes are on the host's atoms. Only the nearest neighbours are listed, so longer bonds may be left out. In such a compound of Bi, HSE06's gap may be too wide as well as too narrow, and the levels' depths err with it. The edges' error also passes into the formation energies of charged states, and of those with a shallow or localised carrier.", "The remaining notes are on the crystal's structure and ground state.", "With spin–orbit coupling a gap in r²SCAN is usually too narrow, so it needn't be nearer the real one than the gap without."], "caution": "Some of these results are doubtful; see the notes after them.", "structure": {"cell": {"a": 5.761, "c": 14.417}, "sites": [["Bi", "3a", 0, 0, 0], ["Bi", "3a", 0, 0, 0.4999], ["Zn", "3a", 0, 0, 0.2215], ["Zr", "3a", 0, 0, 0.7154], ["O", "9b", 0.0991, 0.3549, 0.7763], ["O", "9b", 0.0974, 0.7345, 0.2766]], "relaxed_in": "r²SCAN", "starting_structure": "a calculated one from the Alexandria database"}, "values": {"host_band_gap_eV": 4.26, "stable_charges": null, "transition_levels": [{"charges": "0/-1", "above_valence_band_eV": null, "below_conduction_band_eV": null}], "formation_energy_with_fermi_level_at_valence_band_top_eV": {"0": null, "-1": 1.85}, "formation_energy_with_fermi_level_in_mid_gap_eV": -0.27, "growth_for_these_energies": {"favours_the_defect": "most", "chemical_potentials_from_elements_at_0_K_eV": {"Li": -2.71, "Zn": -2.17}, "in_equilibrium_with": ["the phases into which the crystal would decompose, in its place", "O₂ gas at 1000 K and 1 bar", "solid ZnO from the Materials Project", "solid ZrO₂ from the Materials Project", "solid Li₂ZrO₃ from the Materials Project"]}}, "ground_state": {"method": "r²SCAN", "program": "our DFT code", "energy_above_hull_meV_per_atom": 74, "magnetic_order": "none"}, "notes_on_the_results": {"notes": ["Aligned by the mean electrostatic potential, HSE06's valence-band top lies 0.63 eV below r²SCAN's, and its conduction-band bottom 0.19 eV above r²SCAN's, whose gap is 3.45 eV with the supercell's settings. These values leave out spin–orbit coupling, which narrows the ground state's gap by 0.44 eV. Unless it is said below, a deep level stays put while those edges move, so its depth changes by that edge's shift.", "The level (0/−1) isn't settled: at a charge of 0, the search for a trapped hole found only one that has at most a quarter of its orbital on any one atom, and whose depth this method can't give. Such a carrier can still be a small polaron that one atom shares with its neighbours. By r²SCAN or r²SCAN+rVV10, with the self-interaction taken out, most that we examined had over two thirds of their orbital on seven atoms.", "At a charge of −1, it has 6 O at 2.08 to 2.37 Å, where Zn had 6 O at 2.04 to 2.29 Å. At a charge of +1, it has 6 O at 2.08 to 2.37 Å, where Zn had 6 O at 2.04 to 2.29 Å.", "These energies put the crystal 74 meV per atom above its competing phases of other formulas, so it is taken as level with them, which narrows the chemical potentials' range or fixes them.", "These further numbers aren't settled. A state at a charge of 0 isn't counted, since a carrier might trap itself more deeply. If it is counted, then by r²SCAN's own states, at +1, 0 and −1, the metastable (0/−1) lies 0.26 eV above the valence-band top. A carrier in a wide orbital is counted from its band edge there, and moves with it from r²SCAN to HSE06. The energy of a hole in a wide orbital depends on the cell. At its one k-point, the perfect crystal's highest filled level lies 0.01 eV below the valence-band top. At a charge of 0 the search for a trapped hole found one that is bound by 0.65 eV, but only 20% of it lies on its leading atom. The distortion that traps the hole costs 0.76 eV, so that its light would peak at 2.84 eV.", "At a charge of +1, but for the move of the valence-band top to HSE06's, holes are bound hardly more deeply than in the perfect crystal, if at all, and may lie on the host. So that charge isn't counted. Whether a charge more positive than 0 is stable isn't known, since that turns on an energy that this method can't give.", "These numbers aren't settled, and are only for information. The charges that came out stable are +1 and −1. With the Fermi level at the valence-band top, the formation energy came out at −0.25 eV at a charge of +1 and 1.84 eV or less at 0. A bound isn't a run's energy, but that of the next charge with a weakly bound carrier added. Counted from the valence-band top, the runs put the level (+1/−1) at 1.05 eV.", "O₂ is taken as no richer than at 1000 K and 1 bar, and all else is at 0 K. With the Fermi level less than 2.40 eV below the conduction-band bottom its energy is below zero, so it would form until it had pushed the Fermi level back. No growth is in equilibrium with so unstable a crystal. Its own atoms' chemical potentials are on average 0.07 eV higher than those that are used, and one element's may be many times that, which would shift the formation energies, but not the levels.", "The remaining notes are on the crystal's structure and ground state.", "Without spin–orbit coupling, a wide gap in r²SCAN of an oxide of Bi is typically within about 10% of the measured edge of absorption."]}, "run_times": {"this_property": ["Our DFT code, r²SCAN single point (10 atoms, 4×4×4 k-mesh): 6 s on 4 vCPUs (AMD EPYC).", "Our DFT code, HSE06 single point with band energies (10 atoms, 50 k-points, bands at 2 k-points): 28 s on 16 vCPUs (Intel Xeon).", "Our DFT code, r²SCAN single point with band energies (10 atoms, 5×5×5 k-mesh, bands at 4 k-points): 9 s on 4 vCPUs (AMD EPYC).", "Our DFT code, r²SCAN DFPT Γ-point phonons, permittivity and Born charges with their ground state (10 atoms, 4×4×4 k-mesh, further k-points of its own for the field's response): 21 s on 16 vCPUs (AMD EPYC).", "pydefect, finite-size charge corrections, 15 runs: 2 to 3 s each on 4 vCPUs (AMD EPYC), summing to 35 s.", "Its runs, timed or not, include those on the perfect crystal, and any on an element, but not those behind its hull of competing phases."]}}